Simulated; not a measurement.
{"formula": "KNaN", "space_group": "C2/m", "property": "relaxed structure and formation energy", "method": {"name": "r²SCAN+rVV10", "program": "dft", "known_error": "On layered crystals in our tests, it missed measured formation enthalpies by 0.08 eV per atom and volumes by 1.9% on average. Its competing phases and elements may have used any of our builds. Put on one zero, their energies agreed within 0.13 meV per atom in nine of ten, but about one magnetic run in fifty ended in another state."}, "notes": ["A learned potential took the relaxation's first steps, and DFT finished it. No distortion of lower symmetry was looked for, except any that an order of spins or orbitals brings, so the crystal may be unstable against one.", "The hull is built from a list of measured and predicted phases of these elements, in the same method. Most of those were relaxed by a learned potential and then loosely by DFT, which in a few left the potential's cell as it was.", "The states at the Fermi level are averaged over about 0.1 eV.", "The formation energy is relative to bcc K, bcc Na and N₂ molecules.", "Our list of phases has no other structure of this formula, so none was compared.", "r²SCAN+rVV10 can give a metal moments that are too large, or that the real one lacks, and can choose the wrong order."], "structure": {"cell": {"a": 25.909, "b": 3.514, "c": 3.878, "beta": 95.44}, "sites": [["K", "4i", 0.0639, 0, 0.1379], ["Na", "4i", 0.3019, 0, 0.2829], ["N", "4i", 0.4836, 0, 0.3792]], "relaxed_in": "r²SCAN+rVV10", "before_relaxation": {"source": "a calculated one from the Alexandria database", "space_group": "C2/m", "cell": {"a": 25.319, "b": 3.668, "c": 3.936, "beta": 95.91}, "sites": [["K", "4i", 0.0706, 0, 0.1342], ["Na", "4i", 0.2997, 0, 0.2833], ["N", "4i", 0.4836, 0, 0.3779]]}}, "values": {"formation_energy_eV_per_atom": -0.098, "energy_above_hull_meV_per_atom": 33, "cohesive_energy_eV_per_atom": 2.38, "band_gap_eV": 0.0, "states_at_fermi_level_per_eV_per_atom": 0.34, "unenhanced_sommerfeld_coefficient_mJ_per_K2_per_mol_of_atoms": 0.81, "density_g_per_cm3": 1.44, "volume_Å3_per_atom": 29.29, "magnetic_order": "antiferromagnetic", "kind_of_order_is_decided_in_this_method": true, "net_moment_μB_per_formula_unit": 0.0, "dimensions_of_bonding": 2, "is_polar": false, "nearest_neighbours_Å": {"N–N": 1.21, "K–N": 2.86, "Na–Na": 3.51}, "neighbours": {"K": "6 N (2 at 2.86, 2 at 2.92 and 2 at 2.94 Å), 5 K (1 at 3.38, 2 at 3.51 and 2 at 3.88 Å) and 4 Na (2 at 4.33 and 2 at 4.35 Å)", "Na": "8 Na (2 at 3.51, 4 at 3.74 and 2 at 3.88 Å) and 4 K (2 at 4.33 and 2 at 4.35 Å)", "N": "1 N at 1.21 Å and 6 K (2 at 2.86, 2 at 2.92 and 2 at 2.94 Å)"}, "lowest_mixture_of_other_formulas": [{"formula": "KN2", "space_group": "Immm", "share_of_atoms": 0.5, "formation_energy_eV_per_atom": -0.264, "structure_is_from": "Alexandria"}, {"formula": "Na", "share_of_atoms": 0.333}, {"formula": "K", "share_of_atoms": 0.167}], "energy_above_that_mixture_meV_per_atom": 33}, "notes_on_the_results": {"notes": ["The strongest bonds, judged by their lengths, form layers, and the shortest contact between those is K–Na at 4.33 Å."]}, "run_times": {"relaxation_and_ground_state": ["The learned potential PET-MAD, first guess at the structure, which DFT may not use (6 atoms): 14 s on 4 vCPUs (Intel Xeon).", "r²SCAN+rVV10 single point, 2 runs (6 atoms): 12 s (200 k-points, light settings) and 15 s (49 k-points, spin-polarised) on 4 vCPUs (Intel Xeon).", "r²SCAN+rVV10 single point, 7 runs (spin-polarised, light settings): from 7 s to 20 s (both of those: 12 atoms, 100 k-points) on 16 vCPUs, summing to 78 s.", "r²SCAN+rVV10 relaxation, 8 runs: from 17 s (6 atoms, 256 k-points, 7 steps) to 1.9 min (12 atoms, 324 k-points, spin-polarised, 8 steps) on 16 vCPUs, summing to 6.4 min.", "r²SCAN+rVV10 single point with band energies (12 atoms, 324 k-points, bands at 180 k-points, spin-polarised): 32 s on 16 vCPUs (Intel Xeon).", "Together these used 2.2 vCPU-hours."]}}